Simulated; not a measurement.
{"formula": "Sr2Au4Sn3Ge", "space_group": "P-4m2", "property": "electric field gradients and quadrupole couplings", "method": {"name": "r²SCAN", "program": "dft", "known_error": "These runs use's own PAW data, which differ from the ground state's."}, "notes": ["The gradients are for atoms at rest. Vzz is the tensor's principal value of largest size. A coupling is the size of eQVzz/h, for the isotope's tabulated quadrupole moment Q (Stone, IAEA, INDC(NDS)-0833, 2021). A site's number counts its element's sites in the structure's order.", "Spin–orbit coupling is left out, which can move the gradients at and beside Au and Sn. In our tests it moved some heavy elements' by next to nothing, and Bi's in Bi₂Se₃ by over half."], "caution": "Some of these results are doubtful; see the notes after them.", "structure": {"cell": {"a": 4.691, "c": 11.072}, "sites": [["Sr", "2g", 0, 0.5, 0.2472], ["Au", "1a", 0, 0, 0], ["Au", "1b", 0.5, 0.5, 0], ["Au", "2g", 0, 0.5, 0.6258], ["Sn", "1c", 0.5, 0.5, 0.5], ["Sn", "2g", 0, 0.5, 0.8683], ["Ge", "1d", 0, 0, 0.5]], "relaxed_in": "r²SCAN", "starting_structure": "a calculated one from the Alexandria database"}, "values": {"sites": {"Sr": {"Vzz_1e21_V_per_m2": 1.4, "asymmetry": 0.23, "isotope": "87Sr", "quadrupole_coupling_size_MHz": 10.3, "highest_NQR_line_MHz": 1.71}, "Au1": {"Vzz_1e21_V_per_m2": -7.64, "asymmetry": 0.0, "Vzz_axis": "along c", "isotope": "197Au", "quadrupole_coupling_size_MHz": 101, "highest_NQR_line_MHz": 50.6}, "Au2": {"Vzz_1e21_V_per_m2": -7.39, "asymmetry": 0.0, "Vzz_axis": "along c", "isotope": "197Au", "quadrupole_coupling_size_MHz": 97.7, "highest_NQR_line_MHz": 48.8}, "Au3": {"Vzz_1e21_V_per_m2": 4.22, "asymmetry": 0.16, "Vzz_axis": "at right angles to c", "isotope": "197Au", "quadrupole_coupling_size_MHz": 55.8, "highest_NQR_line_MHz": 28.0}, "Sn1": {"Vzz_1e21_V_per_m2": -10.4, "asymmetry": 0.0}, "Sn2": {"Vzz_1e21_V_per_m2": 1.77, "asymmetry": 0.09}, "Ge": {"Vzz_1e21_V_per_m2": -6.89, "asymmetry": 0.0, "isotope": "73Ge", "quadrupole_coupling_size_MHz": 32.6, "highest_NQR_line_MHz": 5.44}}}, "ground_state": {"method": "r²SCAN", "program": "dft", "energy_above_hull_meV_per_atom": 19, "magnetic_order": "none"}, "notes_on_the_results": {"notes": ["At Au3, a coarser mesh of k-points changes the gradient by 14%.", "By Löwdin's projections in the DFT code, Au1's d orbitals hold 9.66 electrons, and dxy + dx²−y² − (dxz + dyz)/2 − dz² is +0.01, with z along the axis of Vzz; Au2's d orbitals hold 9.66 electrons, and dxy + dx²−y² − (dxz + dyz)/2 − dz² is +0.01, with z along the axis of Vzz; Au3's d orbitals hold 9.59 electrons, and dxy + dx²−y² − (dxz + dyz)/2 − dz² is 0.00, with z along the axis of Vzz. These counts move charge from anions to cations, so they compare only between sites with like neighbours, and to about 0.03 electron. A positive imbalance makes Vzz more positive, but uneven p orbitals, which aren't counted, often outweigh it.", "The gradient at Au1, Au2 and Au3 is less sure than the known error says. Those of linear gold(I) were 11 to 38% too small, and those of square-planar gold(III) up to 1.9 mm/s off, most of all where the measured one is near zero.", "At Sr, Sn1, Sn2 and Ge, a coarser mesh of k-points may change the gradient by up to a quarter, or by 0.04 × 10²¹ V/m² where it is small."]}, "run_times": {"this_property": ["r²SCAN single point with electric field gradients (10 atoms, 1,620 k-points): 1.8 min on 4 vCPUs (Intel Xeon).", "r²SCAN single point with electric field gradients on a coarser k-mesh as a check (10 atoms, 768 k-points): 83 s on 4 vCPUs (Intel Xeon).", "r²SCAN single point (10 atoms, 384 k-points): 51 s on 4 vCPUs (AMD EPYC).", "Together these used 16 vCPU-minutes."]}}